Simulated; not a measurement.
{"formula": "Ba3ZnPtO6", "space_group": "R-3c", "property": "Seebeck coefficient against doping and temperature", "of": {"carriers": "holes"}, "method": {"name": "Boltzmann equation at a constant relaxation time, on r²SCAN's bands with spin–orbit coupling", "program": "The DFT code and BoltzTraP2 26.3.1", "known_error": "In our only tests with gaps over 1 eV in r²SCAN, on three oxides and TiCoSb, whose gaps reach 2.2 eV, it fell short of all 14 measured coefficients, typically by a third."}, "notes": ["BoltzTraP2 interpolated the bands from 102 k-points that symmetry leaves distinct, and misses further points near the edges by about 1 meV.", "Each mass is that of one parabolic band with as many holes and the same conductivity or Seebeck coefficient.", "The values without an axis are for grains of all orientations side by side.", "While one sign of carrier conducts, the coefficient depends on how the relaxation time changes with energy, and not on its length. The second set of values has scattering in proportion to the density of states, which in doped crystals missed measurements by more, nearly always falling short, and sometimes had the wrong sign.", "The highest power factor is sought among the dopings of 10¹⁷ to 10²¹ per cm³ that give the coefficient the carriers' own sign, and leave the Fermi level within 0.5 eV of the gap.", "Doping only moves the Fermi level in the static crystal's bands, which is crude at 10²¹ per cm³. Phonon drag and polarons are left out, and whether the crystal can be so doped or so heated isn't calculated.", "The remaining notes are on the crystal's structure and ground state.", "In our tests on compounds of Rh, Ir, Pd, Pt or Au with oxygen or a halogen, the gap in r²SCAN was typically 30 to 50% narrower than HSE06's, which may itself be too wide.", "With spin–orbit coupling a gap in r²SCAN is usually too narrow, so it needn't be nearer the real one than the gap without."], "values": {"net_doping_per_cm3": [1e+18, 1e+19, 1e+20, 1e+21], "seebeck_coefficient_microvolt_per_K": {"300 K": [727, 528, 330, 128], "600 K": [756, 558, 359, 153], "900 K": [776, 577, 378, 175]}, "seebeck_coefficient_with_scattering_by_density_of_states_microvolt_per_K": {"300 K": [718, 519, 321, 122], "600 K": [754, 555, 356, 152], "900 K": [777, 578, 380, 178]}, "seebeck_coefficient_by_axis_microvolt_per_K": {"a": {"300 K": [706, 507, 308, 101], "600 K": [740, 542, 342, 138], "900 K": [769, 570, 372, 171]}, "c": {"300 K": [732, 534, 335, 134], "600 K": [760, 561, 362, 155], "900 K": [777, 579, 380, 176]}}, "conductivity_over_relaxation_time_1e18_per_ohm_m_s": {"300 K": [0.0072, 0.072, 0.72, 6.6], "600 K": [0.0054, 0.053, 0.53, 4.7], "900 K": [0.004, 0.04, 0.39, 3.5]}, "conductivity_over_relaxation_time_by_axis_1e18_per_ohm_m_s": {"a": {"300 K": [0.0022, 0.022, 0.21, 1.7], "600 K": [0.0014, 0.014, 0.13, 1.1], "900 K": [0.00095, 0.0095, 0.094, 0.81]}, "c": {"300 K": [0.017, 0.17, 1.7, 16], "600 K": [0.013, 0.13, 1.3, 12], "900 K": [0.01, 0.1, 0.99, 8.9]}}, "fermi_level_below_the_valence_band_top_eV": {"300 K": [-0.17, -0.11, -0.05, 0.03], "600 K": [-0.38, -0.26, -0.14, 0.0], "900 K": [-0.6, -0.42, -0.24, -0.05]}, "conductivity_mass_in_electron_masses": {"300 K": [3.9, 3.9, 3.9, 4.3], "600 K": [5.3, 5.3, 5.3, 5.9], "900 K": [7.1, 7.1, 7.2, 8.1]}, "seebeck_mass_in_electron_masses": {"300 K": [6.1, 6.1, 6.0, 4.9], "600 K": [3.8, 3.8, 3.8, 3.1], "900 K": [3.0, 3.0, 2.9, 2.6]}, "highest_power_factor_over_relaxation_time_1e10_W_per_m_K2_s": {"300 K": 12, "600 K": 12, "900 K": 11}, "doping_at_that_power_factor_per_cm3": {"300 K": 5e+20, "600 K": 6e+20, "900 K": 8e+20}, "seebeck_coefficient_at_that_power_factor_microvolt_per_K": {"300 K": 186, "600 K": 199, "900 K": 199}, "gap_of_these_bands_eV": 2.9}, "structure": {"cell": {"a": 10.118, "c": 11.49}, "sites": [["Ba", "18e", 0.3621, 0, 0.25], ["Zn", "6a", 0, 0, 0.25], ["Pt", "6b", 0, 0, 0], ["O", "36f", 0.0161, 0.1619, 0.3856]], "relaxed_in": "r²SCAN", "starting_structure": "a guess, made by putting other elements into another crystal's structure, and relaxing or resizing it with learned potentials"}, "ground_state": {"method": "r²SCAN", "program": "dft", "energy_above_hull_meV_per_atom": 0, "magnetic_order": "none"}, "notes_on_the_results": {"notes": ["The bands have a gap of 2.90 eV, against a gap of 3.00 eV without spin–orbit coupling.", "Within 0.3 eV of their top, the valence bands have maxima at the zone-boundary point k = (0.5, 0.5, 0) (one valley). Here k is in the reciprocal axes of the conventional cell. Valleys with a barrier of under 15 meV between them count as one."]}, "run_times": {"this_property": ["r²SCAN+SOC single point with band energies, 2 runs (22 atoms, 32 k-points): 32 s (bands at 23 k-points) and 2.4 min (bands at 119 k-points) on 16 vCPUs (Intel Xeon).", "BoltzTraP2, band interpolation and Boltzmann transport (22 atoms, 14 bands, 102 irreducible k-points): 4 s on 4 vCPUs (AMD EPYC).", "BoltzTraP2, band interpolation and search for valleys (22 atoms, 14 bands, 102 irreducible k-points): 2 s on 4 vCPUs (AMD EPYC).", "Together these used 47 vCPU-minutes."]}}